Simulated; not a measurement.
{"formula": "YCu3Mn4O12", "space_group": "Im-3", "property": "magnetic ground state among collinear orders", "method": {"name": "r²SCAN+U (U = 1.7 eV on Mn)", "program": "dft", "known_error": "On oxides and halides with a U in our tests, it told rightly whether a magnet has a net moment or is an antiferromagnet in 158 of 184, missed measured ordered moments by 0.3 μB on average, and gave an order to 10 of 11 that really have none. Its competing phases and elements may have used one too. Put on one zero, their energies agreed within 0.13 meV per atom in nine of ten, but about one magnetic run in fifty ended in another state."}, "notes": ["The moments are spins alone, and a site's is that within a sphere whose radius is about 0.4 of its atom's shortest bond.", "The polarisation is averaged over about 0.1 eV.", "r²SCAN binds monovalent Cu in oxides too weakly against divalent Cu and the metal, by about 0.1 eV for each Cu atom in our test against measurement. So it makes Cu₂O unstable against CuO and Cu, though the real one is stable."], "caution": "Some of these results are doubtful; see the notes after them.", "values": {"magnetic_order": "ferrimagnetic", "kind_of_order_is_decided_in_this_method": true, "net_moment_μB_per_formula_unit": 10.0, "magnetisation_T": 0.61, "site_moments_μB": {"Cu": -0.64, "Mn": 2.88, "O": -0.1}, "spin_polarisation_at_fermi_level_percent": 100, "whole_band_gap_of_the_insulating_spin_eV": 2.02, "list_of_orders": [{"order": "the ground state's order (spins opposed in all of the Cu–Mn pairs at 3.15 Å and none of the Mn–Mn pairs at 3.64 Å)", "energy_meV_per_magnetic_atom": -47}, {"order": "spins opposed in 2/3 of the Cu–Mn pairs at 3.15 Å and none of the Mn–Mn pairs at 3.64 Å", "energy_meV_per_magnetic_atom": -30}, {"order": "spins opposed in 1/3 of the Cu–Mn pairs at 3.15 Å and none of the Mn–Mn pairs at 3.64 Å", "energy_meV_per_magnetic_atom": -14.7}, {"order": "parallel spins", "energy_meV_per_magnetic_atom": 0}, {"order": "spins opposed in half of the Cu–Mn pairs at 3.15 Å and all of the Mn–Mn pairs at 3.64 Å", "energy_meV_per_magnetic_atom": 58}]}, "measured": ["Measured: saturation moment per atom 0.47 μB.", "Measured: saturation moment per atom 0.47 μB (distorted perovskite, NaMn7O12 type, 4.2 K, magnetisation isotherms)."], "structure": {"cell": {"a": 7.256}, "sites": [["Y", "2a", 0, 0, 0], ["Cu", "6b", 0, 0.5, 0.5], ["Mn", "8c", 0.25, 0.25, 0.25], ["O", "24g", 0, 0.1772, 0.298]], "relaxed_in": "r²SCAN+U (U = 1.7 eV on Mn)", "starting_structure": "a measured one from the Crystallography Open Database"}, "ground_state": {"method": "r²SCAN+U", "program": "dft", "energy_above_hull_meV_per_atom": 11}, "notes_on_the_results": {"notes": ["By their coarse meshes of k-points, the list's energies can be several meV off.", "Spins are opposed in all of the Cu–Mn pairs at 3.14 Å and in none of the Cu–Cu pairs at 3.63 Å. The pairs that O bridges at over 140° are Mn–O–Mn at 3.63 Å (142°), all parallel.", "This is the lowest state found from 14 collinear starts. The list's distances and energies, per Cu or Mn atom, are from rougher runs with fewer k-points, on the structure relaxed from parallel spins. With the two compared states relaxed and with the full k-points, this state lies 51 meV per Cu or Mn atom below parallel spins. The list leaves out further states, from −10.8 up.", "The electrons with a U may settle in several states, and this is the lowest that a search found in this cell.", "It is a half-metal, with its gap in the minority spin.", "The crystal comes out as a metal with its U, which suits insulators: a U favours moments, and an order of charges or orbitals that would open a gap can be missed."]}}